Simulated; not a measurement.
{"formula": "Mg4Ag3Sn", "space_group": "R-3m", "property": "optical response and colour of a metal", "method": {"name": "r²SCAN", "program": "dft", "known_error": "In our tests on 21 metals, its reflectance near 633 nm missed the measured one by 4 percentage points in the median, but by 19 to 28 in copper, TiN and AuAl₂, and in an earlier test by 38 in VN."}, "notes": ["The spectrum is that of independent particles, without local fields or spin–orbit coupling. The free electrons' damping isn't calculated, but taken as 0.1 eV. The transitions between bands are smeared by 0.1 eV, and their lifetimes, which would smooth peaks and dips, are left out.", "A reflectance is a flat surface's at normal incidence, and the colour is that of its mirror reflection in daylight. They and ε are means over polarisations. The film is free-standing and has that mean ε, and the sunlight is AM1.5G. The sphere is far smaller than the wavelength, and a value for a range is a mean over photon energy.", "r²SCAN puts the filled d bands of Ag too high, so any transitions from them begin too low, in a true metal by some tenths of an eV.", "The lowest plasmon is taken as the first energy at which ε₁ rises through zero with an ε₂ under 2, or under 5 if that zero is sharp. The strongest peak of energy loss can lie far higher. Over 8 eV ε₁ often grazes zero, so the plasmon can be many eV wide, and another zero could have counted. Its energy hasn't been tested against measurement."], "structure": {"cell": {"a": 4.753, "c": 23.711}, "sites": [["Mg", "6c", 0, 0, 0.1188], ["Mg", "6c", 0, 0, 0.3716], ["Ag", "3a", 0, 0, 0], ["Ag", "6c", 0, 0, 0.254], ["Sn", "3b", 0, 0, 0.5]], "relaxed_in": "r²SCAN", "starting_structure": "a calculated one from the Alexandria database"}, "values": {"unscreened_plasma_energy_of_free_electrons_eV": 6.66, "polarisation_of_plasmon_and_onset": "none, as they are those of the mean ε", "lowest_plasmon_eV": 10.66, "interband_onset_eV": null, "reflectance_percent": {"450 nm": 79, "550 nm": 79, "633 nm": 77, "650 nm": 77}, "permittivity_at_633_nm": {"ε1": -25, "ε2": 27}, "interband_ε2": {"0.5 eV": 54, "0.75 eV": 41, "1 eV": 32, "1.25 eV": 38, "1.5 eV": 42, "2 eV": 24, "3 eV": 6.4, "5 eV": 2.3}, "plasmonic_quality_−ε1/ε2_at_633_nm": 0.93, "colour_CIELAB": {"L*": 91, "a*": -1, "b*": 0, "C*": 1}, "sunlight_absorbed_by_an_opaque_piece_percent": 23, "daylight_through_a_10_nm_film_percent": 17, "width_of_hyperbolic_range_eV": 0.0, "absorption_of_a_small_sphere_in_water_um2_per_um3": {"400 to 700 nm": 9.7, "700 to 1350 nm": 3.2}, "mean_interband_ε2_from_800_to_2500_nm": 39}, "ground_state": {"method": "r²SCAN", "program": "dft", "energy_above_hull_meV_per_atom": 45, "magnetic_order": "none"}, "notes_on_the_results": {"notes": ["With the transitions between bands, the lowest plasmon lies at 10.66 eV, where the mean ε₁ rises through zero and ε₂, with the free electrons' part, is 0.98.", "Up to 8 eV, the mean ε₂ of the transitions between bands has a local peak of 43 at 1.4 eV. It is already over 1 at 0.3 eV, the lowest energy that is looked at, so no onset is given. A clear window, in which it stays under 1 just above the plasmon, is looked for only where the plasmon lies under 5 eV.", "At 633 nm, depending on the polarisation, it reflects 75% across c and 82% along c, a contrast of 6 points by the unrounded values.", "The absorption of a small sphere of it in water has no strong, clear peak between 0.5 and 5 eV, but rises to 225 μm² per μm³ by 5 eV. The sphere's plasmon needs ε₁ near −3.5 and a small ε₂."]}, "run_times": {"this_property": ["r²SCAN single point with independent-particle optics (8 atoms, 500 k-points, 103 bands, k·p interpolation between the k-points): 67 s on 4 vCPUs (AMD EPYC)."]}}